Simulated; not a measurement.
{"reaction": "AlEt2Cl → AlEtCl + Et", "what": "Loss of Et from chlorodiethylaluminium as a radical, in the gas", "ligands": {"Et": "ethyl"}, "about": "Each species is calculated as one uncharged molecule in vacuum, in its lowest form found, whatever its form in a real solid, liquid or vapour. Molecules are chosen to fill series, and some have never been made.", "series": ["Loss of X from AlClX2 as a radical, in the gas", "Loss of Et from AlEt2Z as a radical, in the gas", "Loss of Et from AlEtₙCl₃₋ₙ as a radical, in the gas"], "method": {"program": "The DFT code, in Gaussian basis sets, with all electrons and scalar relativity (X2C).", "structures": "Shapes, conformers and spins were searched with the learned potential OrbMol-v2. The lowest few of each spin were then relaxed in PBE0-D3(BJ), which also gave the harmonic vibrations. That used x2c-TZVPPall on C and H, and the energies' basis on other atoms.", "energies": "Single points on those structures, each with a search for lower electronic states, in x2c-TZVPPall (quadruple zeta from K on) with added diffuse functions, and with no counterpoise correction. Open shells are unrestricted, and so is a singlet where that lowers it. Each species has the spin that is lowest in ωB97M-V, which is the main method. ωB97M(2) is a double hybrid.", "CCSD(T)": "On restricted Hartree–Fock orbitals, in x2c-TZVPPall, plus MP2's change on going to x2c-QZVPPall with added diffuse functions. Hf to Hg instead have cc-pwCVTZ-PP and cc-pwCVQZ-PP, with core potentials. The valence is correlated, with any shells just under it, and the rest is frozen. It isn't extrapolated to a complete basis.", "thermal_terms": "An ideal gas at 1 bar, of rigid rotors with PBE0-D3(BJ)'s unscaled harmonic vibrations. The entropy of modes under about 100 cm⁻¹ is damped by Grimme's formula. Only one conformer counts, so entropies and free energies of floppy molecules are rough. All the methods share these terms, and the spin–orbit shift.", "charges_and_bond_orders": "Intrinsic charges and spin populations come from the DFT code's own form of intrinsic atomic orbitals, and bond orders are Wiberg–Mayer indices in similar orbitals.", "spin_orbit_coupling": "Only degenerate radicals' first-order lowering is counted, from their PBE0 orbitals, or for a free atom from the DFT code's built-in PBE atom."}, "check_against_measurements": "This reaction counts as unchecked, as the check had too few cases like it. On 36 measured main-group bond enthalpies (nearly all to H, halogens or alkyls, and none of them to Ga or In), ωB97M-V is off by a mean of 10 kJ/mol (3.1%), and passes the marks that were set beforehand.", "check_of_the_search": "Of 139 random reactions that were searched again, with 2.5 times the effort and other random starts, 0 of 263 species and 2 of 32 saddles came out over 4 kJ/mol lower. The largest fall in a barrier was 41 kJ/mol (13%). The reaction enthalpies moved by a mean of 0.1 kJ/mol (0.04%). That leaves out 1 whose repeat hadn't ended.", "products_less_reactants": {"enthalpy_at_298_K_kJ_per_mol": {"ωB97M-V": 328.7, "PBE0-D3(BJ)": 303.6, "r²SCAN-D4": 290.5, "ωB97M(2)": 326.7, "CCSD(T)": 321.6}, "agreement": "The 5 values agree on its sign. They span 38 kJ/mol, or 12% of ωB97M-V's.", "its_parts_kJ_per_mol": {"ωB97M-V electronic energy": 341.0, "spin–orbit shift": 0.0, "PBE0-D3(BJ) zero-point energy": -15.4, "heating to 298 K": 3.1}, "PBE0-D3(BJ)_entropy_at_298_K_J_per_mol_K": 198, "ωB97M-V_Gibbs_energy_at_1_bar_kJ_per_mol": {"298 K": 270, "500 K": 228, "700 K": 187}, "D3(BJ)_dispersion's_part_of_PBE0's_value_kJ_per_mol": 7.6}, "the_broken_bond_in_PBE0-D3(BJ)": {"ligand": "Et", "distances_Å": {"Al–C": 1.952}, "bond_order": 0.82, "relaxed_force_constant_N_per_m": 226, "ligand's_intrinsic_charge_e": -0.35, "ligand's_Bader_charge_e": -0.73, "electronic_energy_to_part_the_unrelaxed_fragments_kJ_per_mol": 355, "their_relaxation_afterwards_kJ_per_mol": {"the rest": -1, "the ligand": -39}}, "ceilings_on_the_rate": {"method": "A rough ceiling, as no path was searched: the equilibrium constant, times the rate at which the two products would rejoin if every collision of hard spheres 5 Å across did so, and at most kT/h. A barrier to rejoining, a change of spin or the need to line up makes the real rate lower, perhaps by powers of ten. It's the forward rate alone, in the high-pressure limit, so a small molecule at a reactor's pressure can be far slower, and a surface far faster. The rates aren't checked against measurements, and an error of 10 kJ/mol changes one 8-fold at 300 °C. The methods share their entropies, whose error can be tenfold too, and isn't in the spread.", "200 °C": {"log10_of_the_rate_per_s": {"ωB97M-V": -15.9, "PBE0-D3(BJ)": -13.1, "r²SCAN-D4": -11.7, "ωB97M(2)": -15.7, "CCSD(T)": -15.1}, "spread_across_methods_in_powers_of_ten": 4.2, "in_ωB97M-V": {"set_by": "the products' parting", "ΔH_kJ_per_mol": 328, "log10_of_the_prefactor_of_exp(−ΔH/RT)_per_s": 20.3}}, "300 °C": {"log10_of_the_rate_per_s": {"ωB97M-V": -9.6, "PBE0-D3(BJ)": -7.3, "r²SCAN-D4": -6.1, "ωB97M(2)": -9.4, "CCSD(T)": -8.9}, "spread_across_methods_in_powers_of_ten": 3.5, "in_ωB97M-V": {"set_by": "the products' parting", "ΔH_kJ_per_mol": 327, "log10_of_the_prefactor_of_exp(−ΔH/RT)_per_s": 20.3}}, "400 °C": {"log10_of_the_rate_per_s": {"ωB97M-V": -5.1, "PBE0-D3(BJ)": -3.2, "r²SCAN-D4": -2.2, "ωB97M(2)": -5.0, "CCSD(T)": -4.6}, "spread_across_methods_in_powers_of_ten": 3.0, "in_ωB97M-V": {"set_by": "the products' parting", "ΔH_kJ_per_mol": 326, "log10_of_the_prefactor_of_exp(−ΔH/RT)_per_s": 20.2}}}, "species": [{"species": "AlEt2Cl", "name": "chlorodiethylaluminium", "formula": "C4H10AlCl", "spin": "singlet", "starts_relaxed": {"by the learned potential": 32, "by DFT, until clearly higher": 3}, "in_PBE0-D3(BJ)": {"bonds_to_the_centre": [{"ligand": "Et", "count": 2, "distances_Å": {"Al–C": 1.952}, "bond_order": 0.82, "relaxed_force_constant_N_per_m": 226, "ligand's_intrinsic_charge_e": -0.35}, {"ligand": "Cl", "count": 1, "distances_Å": {"Al–Cl": 2.116}, "bond_order": 0.94, "relaxed_force_constant_N_per_m": 231, "ligand's_intrinsic_charge_e": -0.39}], "angles_degrees": {"C–Al–C": [125], "C–Al–Cl": [117, 118]}, "centre's_charge_e": {"intrinsic": 1.09, "Bader": 2.29}, "dipole_moment_D": 2.15, "highest_filled_level_eV": -7.33, "orbital_gap_eV": 6.66, "zero_point_energy_kJ_per_mol": 343.1, "entropy_at_298_K_J_per_mol_K": 403, "strongest_harmonic_infrared_bands_[cm⁻¹,km/mol]": [[629, 142], [650, 62], [3040, 85], [3105, 56], [3118, 48]], "atoms_Å": "Al 0.000 0.000 0.000; C -1.212 -0.624 2.640; C -1.010 -1.144 1.218; H -0.259 -0.453 3.144; H -1.787 -1.323 3.253; H -1.741 0.331 2.646; H -1.979 -1.345 0.743; H -0.510 -2.121 1.235; C 1.239 0.587 -2.637; C 0.426 -0.441 -1.853; H 0.726 1.549 -2.689; H 2.206 0.776 -2.167; H 1.431 0.261 -3.662; H 0.940 -1.410 -1.845; H -0.525 -0.645 -2.362; Cl 0.682 1.860 0.745"}}, {"species": "AlEtCl", "name": "chloro(ethyl)aluminium", "formula": "C2H5AlCl", "spin": "doublet", "⟨S²⟩_in_ωB97M-V": 0.752, "starts_relaxed": {"by the learned potential": 24, "by DFT, until clearly higher": 2}, "in_PBE0-D3(BJ)": {"bonds_to_the_centre": [{"ligand": "Et", "count": 1, "distances_Å": {"Al–C": 1.98}, "bond_order": 0.86, "relaxed_force_constant_N_per_m": 185, "ligand's_intrinsic_charge_e": -0.31}, {"ligand": "Cl", "count": 1, "distances_Å": {"Al–Cl": 2.126}, "bond_order": 0.98, "relaxed_force_constant_N_per_m": 218, "ligand's_intrinsic_charge_e": -0.39}], "angles_degrees": {"C–Al–Cl": [116]}, "centre's_charge_e": {"intrinsic": 0.7, "Bader": 1.5}, "centre's_intrinsic_spin_population": 0.78, "dipole_moment_D": 2.11, "highest_filled_level_eV": -5.68, "orbital_gap_eV": 3.22, "zero_point_energy_kJ_per_mol": 171.8, "entropy_at_298_K_J_per_mol_K": 346, "strongest_harmonic_infrared_bands_[cm⁻¹,km/mol]": [[459, 52], [598, 61], [3038, 32], [3102, 19], [3125, 21]], "atoms_Å": "Al 0.000 0.000 0.000; C 0.426 0.788 -2.820; C -0.308 1.197 -1.547; H 0.260 1.510 -3.625; H 1.503 0.716 -2.659; H 0.093 -0.185 -3.185; H -1.387 1.273 -1.710; H 0.010 2.193 -1.212; Cl 1.788 -1.149 -0.036"}}, {"species": "Et", "name": "ethyl radical", "formula": "C2H5", "smiles": "[CH2]C", "spin": "doublet", "⟨S²⟩_in_ωB97M-V": 0.753}], "run_times": ["search over shapes, conformers and spins, with the learned potential OrbMol-v2, 3 runs (7 to 16 atoms): 14 to 121 s each on 4 vCPUs (AMD EPYC, Intel Xeon).", "PBE0-D3(BJ) relaxations and vibrations, in the DFT code (16 atoms): 151 s on 8 vCPUs (Intel Xeon).", "single points in four functionals, with PBE0's charges and bond orders, in the DFT code (16 atoms): 56 s on 8 vCPUs (AMD EPYC).", "PBE0-D3(BJ) relaxations and vibrations, in the DFT code, 2 runs (7 to 9 atoms): 20 to 80 s each on 4 vCPUs (AMD EPYC).", "single points in four functionals, with PBE0's charges and bond orders, in the DFT code, 2 runs (7 to 9 atoms): 19 to 46 s each on 4 vCPUs (AMD EPYC).", "CCSD(T) in a triple-zeta basis, and MP2 in a quadruple-zeta one, in the DFT code (16 atoms): 78 s on 16 vCPUs (AMD EPYC).", "CCSD(T) in a triple-zeta basis, and MP2 in a quadruple-zeta one, in the DFT code (9 atoms): 53 s on 8 vCPUs (AMD EPYC).", "CCSD(T) in a triple-zeta basis, and MP2 in a quadruple-zeta one, in the DFT code (7 atoms): 9 s on 4 vCPUs (AMD EPYC).", "PBE0-D3(BJ) single points of the two unrelaxed fragments, in the DFT code (9 atoms): 7 s on 4 vCPUs (AMD EPYC)."]}